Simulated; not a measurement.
{"formula": "Cd2TeS", "space_group": "I-42d", "property": "Raman spectrum", "method": {"name": "harmonic modes at Γ, from force constants by displacements in r²SCAN+rVV10, and Born charges and Raman tensors by perturbation theory in r²SCAN, with Placzek's formula for a powder's areas at 532 nm and 300 K, off resonance", "program": "The DFT code, with our own scripts for the modes, their symmetries and their areas", "known_error": "In our tests on 40 insulators, half of 110 measured Raman lines were met within 1.4%, and nine in ten within 7%; the line of largest area was the one that is measured strongest in 8 of 10 crystals (whose spectra we took from memory), and no efficiency was set against a measured one."}, "notes": ["Strongest means of largest area. Widths aren't calculated, and a narrow line may stand taller.", "Only a few kinds of bond are examined in naming a mode's motion, so it may also stretch others.", "The values leave out spin–orbit coupling.", "The remaining notes are on the crystal's structure and ground state.", "Without spin–orbit coupling, a narrow gap in r²SCAN+rVV10 of a compound of Sb, Te, Hg or Tl can be too wide as well as too narrow.", "With spin–orbit coupling a gap in r²SCAN+rVV10 is usually too narrow, so it needn't be nearer the real one than the gap without."], "caution": "Some of these results are doubtful; see the notes after them.", "structure": {"cell": {"a": 6.185, "c": 12.311}, "sites": [["Cd", "8d", 0.2867, 0.25, 0.125], ["Te", "4a", 0, 0, 0], ["S", "4b", 0, 0, 0.5]], "relaxed_in": "r²SCAN+rVV10", "starting_structure": "a calculated one from the Alexandria database"}, "values": {"lines_allowed_by_symmetry": 13, "strongest_line_cm-1": 125, "strongest_line_percent_of_area": 46, "strongest_line_efficiency_1e-9_per_cm_per_sr": 500, "total_efficiency_1e-9_per_cm_per_sr": 1100, "lines": [{"frequency_cm-1": 39, "symmetry": "E", "area_percent_of_strongest": null, "kinetic_energy_and_motion": "Cd 68%, Te 30%"}, {"frequency_cm-1": 55, "symmetry": "E", "area_percent_of_strongest": 28, "kinetic_energy_and_motion": "Cd 85%"}, {"frequency_cm-1": 58, "symmetry": "B1", "area_percent_of_strongest": 4, "kinetic_energy_and_motion": "Cd 67%, Te 30%"}, {"frequency_cm-1": 61, "symmetry": "B2", "area_percent_of_strongest": 1, "kinetic_energy_and_motion": "Cd 77%"}, {"frequency_cm-1": 125, "symmetry": "A1", "area_percent_of_strongest": 100, "kinetic_energy_and_motion": "Cd 100%"}, {"frequency_cm-1": 142, "symmetry": "B2", "area_percent_of_strongest": 4, "kinetic_energy_and_motion": "Te 51%, Cd 49%"}, {"frequency_cm-1": 142, "symmetry": "E", "area_percent_of_strongest": 11, "kinetic_energy_and_motion": "Te 63%, Cd 37%"}, {"frequency_cm-1": 148, "symmetry": "B1", "area_percent_of_strongest": 11, "kinetic_energy_and_motion": "Te 70%, Cd 29%"}, {"frequency_cm-1": 151, "symmetry": "E", "area_percent_of_strongest": 8, "kinetic_energy_and_motion": "Te 67%, Cd 32%"}, {"frequency_cm-1": 246, "symmetry": "E", "area_percent_of_strongest": 16, "kinetic_energy_and_motion": "S 91%; stretches Cd–S"}, {"frequency_cm-1": 259, "symmetry": "B2", "area_percent_of_strongest": 7, "kinetic_energy_and_motion": "S 84%, Cd 15%; stretches Cd–S"}, {"frequency_cm-1": 270, "symmetry": "E", "area_percent_of_strongest": 25, "kinetic_energy_and_motion": "S 88%; stretches Cd–S"}, {"frequency_cm-1": 274, "symmetry": "B1", "area_percent_of_strongest": 5, "kinetic_energy_and_motion": "S 96%; stretches Cd–S"}], "optical_modes_by_where_symmetry_allows_them": {"Raman": "A1 + 3B1", "Raman and infrared": "3B2 + 6E", "neither Raman nor infrared": "2A2"}, "mean_electronic_permittivity": 6.61}, "ground_state": {"method": "r²SCAN+rVV10", "program": "dft", "energy_above_hull_meV_per_atom": 19, "magnetic_order": "none"}, "notes_on_the_results": {"notes": ["Its lines under 50 cm⁻¹ aren't counted among the strongest, in the shares or in the efficiencies. They lie close to the laser's own line, and their areas go nearly as the inverse square of an unsure frequency. As calculated, and in percent of the strongest line above 50 cm⁻¹, the area is 28 at 39 cm⁻¹.", "In the vibration at 125 cm⁻¹, with the largest move of an atom taken as 0.1 Å, the first-order changes of length include +0.05 Å for Cd–S (2.55 Å long) and −0.06 Å for Cd–Te (2.81 Å long).", "With a least direct gap of only 1.18 eV in r²SCAN+rVV10, the Raman strengths are rough, and in our test a gap of 1.2 eV gave ZnO the wrong strongest line. They grow fast as a gap narrows, so any error in the gap shows in them, and a laser of 2.33 eV that is near the real gap, or above it, gives other strengths, by resonance.", "Polar modes are given at their transverse frequencies, with only the Raman area that is scattered within about 15 cm⁻¹ of those. Their longitudinal and oblique waves scatter at other frequencies, up to 288 cm⁻¹, and are left out of the lines, the total and the shares.", "A separate calculation of its harmonic spectrum, by frozen waves, found no imaginary mode at its own wavevectors.", "The remaining notes are on the crystal's structure and ground state.", "Learned potentials relaxed some other structures of this formula and put them higher, and DFT didn't calculate them, so one may still be lower."]}, "run_times": {"this_property": ["r²SCAN+rVV10 finite-difference Γ-point phonons with their ground state (8 atoms, 5×5×5 k-mesh): 59 s on 16 vCPUs (AMD EPYC).", "r²SCAN DFPT permittivity and Born charges with their ground state (8 atoms, 5×5×5 k-mesh, 7×7×7 k-mesh for the density and further k-points of its own for the field's response): 42 s on 16 vCPUs (AMD EPYC).", "r²SCAN DFPT Raman tensors and χ⁽²⁾ with their ground state (8 atoms, 4×4×4 k-mesh, 9×9×9 k-mesh for the density and further k-points of its own for the field's response): 5.5 min on 16 vCPUs (AMD EPYC).", "Together these used 1.9 vCPU-hours."]}}